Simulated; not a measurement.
{"formula": "Zr3Pd4Bi2Sb2", "space_group": "I-42m", "property": "relaxed structure and formation energy", "method": {"name": "r²SCAN", "program": "dft", "known_error": "On compounds other than oxides and halides in our tests, it missed measured formation enthalpies by 0.06 eV per atom and volumes by 1.6% on average. Its competing phases and elements may have used any of our builds. Put on one zero, their energies agreed within 0.13 meV per atom in nine of ten, but about one magnetic run in fifty ended in another state."}, "notes": ["A learned potential took the relaxation's first steps, and DFT finished it. No distortion of lower symmetry was looked for, except any that an order of spins or orbitals brings, so the crystal may be unstable against one.", "The values with spin–orbit coupling rest on a further run, with no atom moved. All the others leave it out. In our tests on four compounds of Pb, formation energies lay 0.12 eV per atom below measured enthalpies on average without the coupling, and 0.03 below with it.", "The hull is built from a list of measured and predicted phases of these elements, in the same method. Most of those were relaxed by a learned potential and then loosely by DFT, which in a few left the potential's cell as it was.", "In our tests the cohesive energies of 22 transition metals missed by 0.4 eV per atom on average, and a compound carries its elements' errors in proportion.", "Without spin–orbit coupling, which lowers free atoms of Tl, Pb, Bi and Po, the cohesive energy is too high.", "A label such as Zr1 counts that element's sites, in the structure's order.", "Our list of phases has no other structure of this formula, so none was compared."], "caution": "Some of these results are doubtful; see the notes after them.", "structure": {"cell": {"a": 6.44, "c": 12.498}, "sites": [["Zr", "2a", 0, 0, 0], ["Zr", "4d", 0, 0.5, 0.25], ["Pd", "8i", 0.2362, 0.2362, 0.1255], ["Bi", "4e", 0, 0, 0.2669], ["Sb", "4c", 0, 0.5, 0]], "relaxed_in": "r²SCAN", "before_relaxation": {"source": "a calculated one from the Open Quantum Materials Database", "space_group": "I-42m", "cell": {"a": 6.463, "c": 12.608}, "sites": [["Zr", "2a", 0, 0, 0], ["Zr", "4d", 0, 0.5, 0.25], ["Pd", "8i", 0.2372, 0.2372, 0.1249], ["Bi", "4e", 0, 0, 0.2673], ["Sb", "4c", 0, 0.5, 0]]}}, "values": {"formation_energy_eV_per_atom": -0.707, "energy_above_hull_meV_per_atom": 10, "cohesive_energy_eV_per_atom": 4.63, "band_gap_eV": 0.74, "gap_is_direct": false, "least_direct_gap_eV": 1.13, "density_g_per_cm3": 8.72, "volume_Å3_per_atom": 23.56, "magnetic_order": "none", "formation_energy_with_spin_orbit_eV_per_atom": -0.681, "band_gap_with_spin_orbit_eV": 0.67, "least_direct_gap_with_spin_orbit_eV": 0.99, "dimensions_of_bonding": 3, "is_polar": false, "nearest_neighbours_Å": {"Zr–Pd": 2.66, "Pd–Bi": 2.75, "Pd–Sb": 2.77}, "neighbours": {"Zr1": "4 Pd at 2.66 Å, 4 Sb at 3.22 Å and 2 Bi at 3.34 Å", "Zr2": "4 Pd at 2.76 Å, 2 Sb at 3.12 Å and 4 Bi at 3.23 Å", "Pd": "3 Zr (1 at 2.66 and 2 at 2.76 Å), 2 Bi at 2.75 and 2.78 Å and 2 Sb at 2.77 Å", "Bi": "4 Pd (2 at 2.75 and 2 at 2.78 Å) and 5 Zr (4 at 3.23 and 1 at 3.34 Å)", "Sb": "4 Pd at 2.77 Å and 4 Zr (2 at 3.12 and 2 at 3.22 Å)"}, "lowest_mixture_of_other_formulas": [{"formula": "Zr3Pd4Sb4", "space_group": "I-42m", "share_of_atoms": 0.5, "formation_energy_eV_per_atom": -0.832, "structure_is_from": "OQMD"}, {"formula": "Zr3Pd4Bi4", "space_group": "I-42m", "share_of_atoms": 0.5, "formation_energy_eV_per_atom": -0.601, "structure_is_from": "OQMD"}], "energy_above_that_mixture_meV_per_atom": 10}, "notes_on_the_results": {"notes": ["The formation energy is relative to ω-Zr (lower in r²SCAN than its usual form), fcc Pd (ferromagnetic in r²SCAN, unlike the real metal; the moments lower that metal by about 10 meV per Pd atom), rhombohedral Bi and rhombohedral Sb.", "No moments survive from a start with parallel spins.", "The band gap is indirect, from Γ to the zone-boundary point k = (0, 0, 1). The least direct gap lies at a point near k = (0.11, 0.11, 0). Here k is in the reciprocal axes of the conventional cell.", "Without spin–orbit coupling, a narrow gap in r²SCAN of a compound of Sb, Te, Hg or Tl can be too wide as well as too narrow."]}, "run_times": {"relaxation_and_ground_state": ["The learned potential PET-MAD, first guess at the structure, which DFT may not use (11 atoms): 18 s on 4 vCPUs (AMD EPYC).", "r²SCAN single point, 4 runs (11 atoms): from 13 s (75 k-points) to 19 s (6×6×6 k-mesh) on 4 vCPUs (AMD EPYC), summing to 63 s.", "r²SCAN relaxation (11 atoms, 75 k-points, 5 steps): 21 s on 4 vCPUs (AMD EPYC).", "r²SCAN single point with band energies, 2 runs (11 atoms, 5×5×5 k-mesh): 22 s (bands at 20 k-points) and 32 s (bands at 62 k-points) on 4 vCPUs (AMD EPYC).", "r²SCAN+SOC single point with band energies (11 atoms, 75 k-points, bands at 10 k-points): 16 s on 16 vCPUs (AMD EPYC).", "Together these used 15 vCPU-minutes."]}}